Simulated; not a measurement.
{"formula": "Tl2CaSnCl6", "space_group": "R3", "property": "effective masses", "method": {"name": "r²SCAN+rVV10 without spin–orbit coupling or phonons, as the bare bands' conductivity masses, averaged over each edge's carriers at 300 K", "program": "The DFT code and BoltzTraP2 26.3.1", "known_error": "In our tests against HSE06 with spin–orbit coupling, r²SCAN's mean masses were 8% off for the electrons of 12 semiconductors and 13% off for the holes of nine, which were mostly too light."}, "notes": ["A carrier's mass is the harmonic mean over directions.", "The distance to the next band is the least at one k-point, among the states within 0.1 eV of the edge.", "A density-of-states mass gives the effective density of states at 300 K, and can lie under the conductivity mass where a band isn't parabolic.", "Spin–orbit coupling on its heavy atoms can change the masses markedly.", "Coordinates of k are in the reciprocal axes of the conventional cell.", "The remaining notes are on the crystal's structure and ground state.", "Without spin–orbit coupling, the gap in r²SCAN+rVV10 of a halide of Tl or Pb is typically about 10% too narrow.", "With spin–orbit coupling a gap in r²SCAN+rVV10 is usually too narrow, so it needn't be nearer the real one than the gap without."], "structure": {"cell": {"a": 7.66, "c": 17.806}, "sites": [["Tl", "3a", 0, 0, 0], ["Tl", "3a", 0, 0, 0.5001], ["Ca", "3a", 0, 0, 0.7334], ["Sn", "3a", 0, 0, 0.2344], ["Cl", "9b", 0.0862, 0.7434, 0.8078], ["Cl", "9b", 0.0877, 0.3652, 0.3058]], "relaxed_in": "r²SCAN+rVV10", "starting_structure": "a calculated one from the Alexandria database"}, "values": {"electron_mass_mₑ": 1.2, "electron_masses_by_direction_mₑ": {"in the ab plane": 2.1, "along c": 0.61}, "electron_density_of_states_mass_mₑ": 1.3, "effective_density_of_conduction_states_at_300_K_per_cm3": 3.8e+19, "conduction_bottom_at": "zone-boundary point k = (0, 0, 1.5)", "distance_to_the_next_conduction_band_eV": 0.53, "hole_mass_mₑ": 2.3, "hole_masses_by_direction_mₑ": {"in the ab plane": 2.1, "along c": 2.8}, "hole_density_of_states_mass_mₑ": 2.0, "effective_density_of_valence_states_at_300_K_per_cm3": 7.2e+19, "valence_top_at": "zone-boundary point k = (0, 0, 1.5)", "distance_to_the_next_valence_band_eV": 0.86}, "ground_state": {"method": "r²SCAN+rVV10", "program": "dft", "energy_above_hull_meV_per_atom": 49, "magnetic_order": "none"}, "run_times": {"this_property": ["r²SCAN+rVV10 single point with band energies (10 atoms, 3×3×3 k-mesh, bands at 40 k-points): 20 s on 4 vCPUs (Intel Xeon).", "r²SCAN+rVV10 single point with band energies, 4 runs (10 atoms, 3×3×3 k-mesh): from 13 s (bands at 237 k-points) to 20 s (bands at 176 k-points) on 16 vCPUs, summing to 63 s.", "BoltzTraP2, band interpolation and Boltzmann transport (10 atoms, 2 bands, 429 irreducible k-points): 5 s on 4 vCPUs (Intel Xeon).", "Together these used 18 vCPU-minutes."]}}